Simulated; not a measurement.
{"formula": "Cr2CoNi", "space_group": "Pmmm", "property": "magnetic ordering temperature, exchange couplings and magnons", "method": {"name": "r²SCAN linear response, with a classical Monte Carlo", "program": "The DFT code and UppASD 6.0.2"}, "notes": ["The spins are turned slightly, with all the electrons free to relax, and the energy is mapped on E = −Σ J e·e over pairs of unit vectors, so a positive J favours parallel spins.", "The model leaves out anisotropy, which can hold a collinear order against a small gain.", "The Curie–Weiss temperature is much rougher than an ordering temperature, and can have the wrong sign where couplings compete.", "A coupling's neighbours are the number of such pairs that an atom of its first site has, on average.", "An element's sites are numbered as they come in the structure.", "The remaining notes are on the crystal's structure and ground state.", "r²SCAN puts the magnetic metals Cr, Fe and Co too low in energy beside many of their compounds, so one that has been made can seem unstable, most of all where that element is among its competing phases.", "r²SCAN can give a metal moments that are too large, or that the real one lacks, and can choose the wrong order.", "r²SCAN's large moments on Cr made several metals' volumes over 5% too large in our tests."], "caution": "Some of these results are doubtful; see the notes after them.", "structure": {"cell": {"a": 3.582, "b": 3.584, "c": 3.658}, "sites": [["Cr", "1a", 0, 0, 0], ["Cr", "1g", 0, 0.5, 0.5], ["Co", "1d", 0.5, 0, 0.5], ["Ni", "1f", 0.5, 0.5, 0]], "relaxed_in": "r²SCAN", "starting_structure": "a calculated one from the Alexandria database"}, "values": {"curie_temperature_K": null, "mean_field_temperature_K": null, "curie_weiss_temperature_K": -2200, "model_keeps_the_order": false, "magnon_bandwidth_meV": null, "mean_spins_with_what_they_induce_μB": {"Cr1": 2.76, "Cr2": 2.73, "Co": 1.21}, "chief_couplings": [{"pair": "Cr2–Co", "distance_Å": 2.53, "neighbours": 4, "spins": "opposed", "J_meV": -4.1}, {"pair": "Cr1–Co", "distance_Å": 2.56, "neighbours": 4, "spins": "parallel", "J_meV": -12.7}, {"pair": "Cr1–Cr2", "distance_Å": 2.56, "neighbours": 4, "spins": "opposed", "J_meV": -120.0}, {"pair": "Cr1–Cr2", "distance_Å": 4.4, "neighbours": 8, "spins": "opposed", "J_meV": -11.8}, {"pair": "Cr1–Cr1", "distance_Å": 3.58, "neighbours": 2, "spins": "parallel", "J_meV": -15.0}, {"pair": "Cr1–Cr1", "distance_Å": 3.58, "neighbours": 2, "spins": "parallel", "J_meV": -8.8}, {"pair": "Cr1–Cr1", "distance_Å": 5.12, "neighbours": 4, "spins": "parallel", "J_meV": 28.5}, {"pair": "Cr1–Cr1", "distance_Å": 5.12, "neighbours": 4, "spins": "parallel", "J_meV": -2.2}, {"pair": "Cr2–Cr2", "distance_Å": 3.58, "neighbours": 2, "spins": "parallel", "J_meV": -15.2}, {"pair": "Cr2–Cr2", "distance_Å": 3.58, "neighbours": 2, "spins": "parallel", "J_meV": 4.2}, {"pair": "Co–Co", "distance_Å": 3.58, "neighbours": 2, "spins": "parallel", "J_meV": 19.0}, {"pair": "Co–Co", "distance_Å": 3.58, "neighbours": 2, "spins": "parallel", "J_meV": -11.7}, {"pair": "Co–Co", "distance_Å": 3.66, "neighbours": 2, "spins": "parallel", "J_meV": 26.7}, {"pair": "Co–Co", "distance_Å": 5.12, "neighbours": 4, "spins": "parallel", "J_meV": -17.7}, {"pair": "Co–Co", "distance_Å": 5.12, "neighbours": 4, "spins": "parallel", "J_meV": -7.3}]}, "ground_state": {"method": "r²SCAN", "program": "dft", "energy_above_hull_meV_per_atom": 135, "magnetic_order": "ferrimagnetic", "kind_of_order_is_decided_in_this_method": false}, "notes_on_the_results": {"notes": ["In this calculation it is a metal.", "All of one atom's couplings add up to: Cr1 +517, Cr2 +632, Co −59.9 meV. In such a sum each counts as positive where it favours this order. The model fades them out between 12 and 24 Å, and each sum is of the faded ones, though the chief couplings are given whole. In the model, parallel spins lie 418 meV per spin above this order, with the structure held.", "Cooled in UppASD, the model ends in a spiral or canted state, 43 meV per spin below this order. That gain is 19.1% of the cooled state's energy. In that state the Cr1–Co pairs at 2.56 Å that are parallel in this order have a mean cosine of −0.32, and the Co–Co pairs at 5.12 Å that are parallel in this order have a mean cosine of −0.79.", "In a classical Monte Carlo (UppASD) the cooled state orders at 1720 K, against 2320 K in mean field. Since that state isn't the collinear order that was calculated, neither of its temperatures is given as a value. Couplings from small turns may not hold so far from the calculated order, so they suggest only that turning some spins would lower it. In a ferrimagnet the Curie–Weiss temperature describes only the susceptibility far above the transition, and says little about the transition itself.", "The response is on a k-mesh of 2,000 points, with a smearing of 0.1 eV.", "A metal's distant couplings converge slowly. In our test on 142 metals of up to 16 atoms, by the force theorem, a k-mesh 1.5 times as fine, with the couplings faded out by 36 Å, changed the mean-field temperature by a median 1%. It changed those stiffnesses and magnon speeds that we would give as values by a median 3%, and one in ten by over 14%, and it reversed the order's stability against small turns in 9 of the metals.", "The remaining notes are on the crystal's structure and ground state.", "The crystal's relaxation moved far from the starting structure.", "The crystal's structure is within 0.1 Å of space group P4/mmm.", "The crystal's relaxation began in space group Pmm2 with 4 atoms in the primitive cell, and ended within 0.03 Å of the higher symmetry of space group Pmmm.", "The magnetic order is undecided, since the lowest states are too close to rank with confidence."]}, "run_times": {"this_property": ["r²SCAN single point (4 atoms, 336 k-points, spin-polarised, light settings): 6 s on 4 vCPUs (Intel Xeon).", "r²SCAN single point with exchange couplings (4 atoms, 2,000 k-points, spin-polarised): 15 min on 4 vCPUs (Intel Xeon).", "UppASD, classical Heisenberg Monte Carlo temperature scan with the model's ground state (3 spins and 5,566 couplings per cell, supercells of some thousands of spins): 22 min on 4 vCPUs (AMD EPYC).", "Together these used 2.5 vCPU-hours."]}}